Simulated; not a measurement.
{"formula": "CaPt5", "space_group": "P6/mmm", "property": "electric field gradients and quadrupole couplings", "method": {"name": "r²SCAN", "program": "dft", "known_error": "In our tests on 74 crystals, 83 quadrupole couplings of various elements lay typically 10% from the measured ones, and within 25% four times in five, though small ones can be far off."}, "notes": ["The gradients are for atoms at rest. Vzz is the tensor's principal value of largest size. A coupling is the size of eQVzz/h, for the isotope's tabulated quadrupole moment Q (Stone, IAEA, INDC(NDS)-0833, 2021). A site's number counts its element's sites in the structure's order.", "Spin–orbit coupling is left out, which can move the gradients at and beside Pt. In our tests it moved some heavy elements' by next to nothing, and Bi's in Bi₂Se₃ by over half."], "caution": "Some of these results are doubtful; see the notes after them.", "structure": {"cell": {"a": 5.353, "c": 4.386}, "sites": [["Ca", "1a", 0, 0, 0], ["Pt", "2c", "1/3", "2/3", 0], ["Pt", "3g", 0.5, 0, 0.5]], "relaxed_in": "r²SCAN", "starting_structure": "a calculated one from the Materials Project"}, "values": {"sites": {"Ca": {"Vzz_1e21_V_per_m2": 3.25, "asymmetry": 0.0, "Vzz_axis": "along c", "isotope": "43Ca", "quadrupole_coupling_size_MHz": 3.2, "highest_NQR_line_MHz": 0.686}, "Pt1": {"Vzz_1e21_V_per_m2": null}, "Pt2": {"Vzz_1e21_V_per_m2": null}}}, "ground_state": {"method": "r²SCAN", "program": "dft", "energy_above_hull_meV_per_atom": 0, "magnetic_order": "none"}, "notes_on_the_results": {"notes": ["In 10²¹ V/m², Vzz comes out as −8.04 (asymmetry 0.00) at Pt1 and −11.0 (asymmetry 0.97) at Pt2. That isn't given as a value, since it's what is left of large parts that cancel, on which our codes have disagreed.", "Where the asymmetry is near 1, Vzz's sign and axis say little."]}, "run_times": {"this_property": ["r²SCAN single point with electric field gradients, 2 runs (6 atoms): 23 s (2,160 k-points) and 35 s (4,275 k-points) on 4 vCPUs (AMD EPYC)."]}}